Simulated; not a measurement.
{"formula": "Ba2RhGa3", "space_group": "P6_3/mmc", "property": "relaxed structure and formation energy", "method": {"name": "r²SCAN", "program": "dft", "known_error": "On alloys and other crystals with few anions or none in our tests, it missed measured formation enthalpies by 0.05 eV per atom and volumes by 1.5% on average. Its competing phases and elements may have used any of our builds. Put on one zero, their energies agreed within 0.13 meV per atom in nine of ten, but about one magnetic run in fifty ended in another state."}, "notes": ["A learned potential took the relaxation's first steps, and DFT finished it. No distortion of lower symmetry was looked for, except any that an order of spins or orbitals brings, so the crystal may be unstable against one.", "The hull is built from a list of measured and predicted phases of these elements, in the same method. Most of those were relaxed by a learned potential and then loosely by DFT, which in a few left the potential's cell as it was.", "In our tests the cohesive energies of 22 transition metals missed by 0.4 eV per atom on average, and a compound carries its elements' errors in proportion.", "The states at the Fermi level are averaged over about 0.1 eV.", "The formation energy is relative to bcc Ba, fcc Rh and α-Ga.", "Our list of phases has no other structure of this formula, so none was compared."], "values": {"formation_energy_eV_per_atom": -0.529, "energy_above_hull_meV_per_atom": 90, "cohesive_energy_eV_per_atom": 3.53, "band_gap_eV": 0.0, "states_at_fermi_level_per_eV_per_atom": 0.61, "unenhanced_sommerfeld_coefficient_mJ_per_K2_per_mol_of_atoms": 1.43, "density_g_per_cm3": 6.62, "volume_Å3_per_atom": 24.53, "magnetic_order": "none", "dimensions_of_bonding": 3, "is_polar": false, "nearest_neighbours_Å": {"Ga–Ga": 2.61, "Rh–Ga": 2.66, "Ba–Ga": 3.31}, "neighbours": {"Ba": "9 Ga (3 at 3.31 and 6 at 3.62 Å), 3 Rh at 3.62 Å and 4 Ba (1 at 3.62 and 3 at 3.68 Å)", "Rh": "6 Ga at 2.66 Å and 6 Ba at 3.62 Å [icosahedron]", "Ga": "2 Ga at 2.61 Å, 2 Rh at 2.66 Å and 6 Ba (2 at 3.31 and 4 at 3.62 Å)"}, "lowest_mixture_of_other_formulas": [{"formula": "Ba5Ga6", "space_group": "P6_3/mcm", "share_of_atoms": 0.458, "formation_energy_eV_per_atom": -0.515, "structure_is_from": "the Materials Project"}, {"formula": "BaRh2Ga2", "space_group": "Fddd", "share_of_atoms": 0.417, "formation_energy_eV_per_atom": -0.747, "structure_is_by_analogy": true}, {"formula": "BaGa2", "space_group": "P6/mmm", "share_of_atoms": 0.125, "formation_energy_eV_per_atom": -0.577, "structure_is_from": "the Materials Project"}], "energy_above_that_mixture_meV_per_atom": 90}, "structure": {"cell": {"a": 6.231, "c": 8.752}, "sites": [["Ba", "4f", "1/3", "2/3", 0.0432], ["Rh", "2a", 0, 0, 0], ["Ga", "6h", 0.8606, 0.7212, 0.25]], "relaxed_in": "r²SCAN", "before_relaxation": {"source": "a calculated one from the Alexandria database", "space_group": "P6_3/mmc", "cell": {"a": 6.208, "c": 8.928}, "sites": [["Ba", "4f", "1/3", "2/3", 0.044], ["Rh", "2a", 0, 0, 0], ["Ga", "6h", 0.8571, 0.7142, 0.25]]}}, "notes_on_the_results": {"notes": ["No lower state came from starting with parallel or opposed spins."]}, "run_times": {"relaxation_and_ground_state": ["The learned potential PET-MAD, first guess at the structure, which DFT may not use (12 atoms): 12 s on 4 vCPUs (AMD EPYC).", "r²SCAN single point, 6 runs (12 atoms): from 13 s (48 k-points, spin-polarised) to 23 s (144 k-points, spin-polarised, light settings) on 4 vCPUs, summing to 1.9 min.", "r²SCAN single point, 3 runs (24 atoms, 72 k-points, spin-polarised, light settings): 14 to 19 s each on 16 vCPUs (AMD EPYC), summing to 49 s.", "r²SCAN relaxation (12 atoms, 180 k-points, 6 steps): 12 s on 16 vCPUs (AMD EPYC).", "r²SCAN single point with band energies (12 atoms, 245 k-points, bands at 100 k-points): 15 s on 16 vCPUs (AMD EPYC).", "Together these used 29 vCPU-minutes."]}}